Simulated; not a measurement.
{"formula": "CaY3Ag4", "space_group": "P4/mmm", "property": "electric field gradients and quadrupole couplings", "method": {"name": "r²SCAN", "program": "dft", "known_error": "In our tests on 74 crystals, 83 quadrupole couplings of various elements lay typically 10% from the measured ones, and within 25% four times in five, though small ones can be far off."}, "notes": ["The gradients are for atoms at rest. Vzz is the tensor's principal value of largest size. A coupling is the size of eQVzz/h, for the isotope's tabulated quadrupole moment Q (Stone, IAEA, INDC(NDS)-0833, 2021). A site's number counts its element's sites in the structure's order."], "caution": "Some of these results are doubtful; see the notes after them.", "structure": {"cell": {"a": 3.633, "c": 14.639}, "sites": [["Ca", "1a", 0, 0, 0], ["Y", "1b", 0, 0, 0.5], ["Y", "2g", 0, 0, 0.2525], ["Ag", "2h", 0.5, 0.5, 0.1355], ["Ag", "2h", 0.5, 0.5, 0.3761]], "relaxed_in": "r²SCAN", "starting_structure": "a guess, made by putting other elements into another crystal's structure, and relaxing or resizing it with learned potentials"}, "values": {"sites": {"Ca": {"Vzz_1e21_V_per_m2": -0.86, "asymmetry": 0.0, "Vzz_axis": "along c", "isotope": "43Ca", "quadrupole_coupling_size_MHz": 0.851, "highest_NQR_line_MHz": 0.182}, "Y1": {"Vzz_1e21_V_per_m2": null}, "Y2": {"Vzz_1e21_V_per_m2": null}, "Ag1": {"Vzz_1e21_V_per_m2": 0.32, "asymmetry": 0.0}, "Ag2": {"Vzz_1e21_V_per_m2": -0.82, "asymmetry": 0.0}}}, "ground_state": {"method": "r²SCAN", "program": "dft", "energy_above_hull_meV_per_atom": 7, "magnetic_order": "none"}, "notes_on_the_results": {"notes": ["In 10²¹ V/m², Vzz comes out as −0.18 (asymmetry 0.00) at Y1 and +0.26 (asymmetry 0.00) at Y2. That isn't given as a value, since it changes much with the k-points.", "At Ca, a coarser mesh of k-points changes the gradient by 7%.", "At Ag1 and Ag2, a coarser mesh of k-points may change the gradient by up to a quarter, or by 0.04 × 10²¹ V/m² where it is small.", "The remaining notes are on the crystal's structure and ground state.", "Learned potentials relaxed some other structures of this formula and put them higher, and DFT didn't calculate them, so one may still be lower."]}, "run_times": {"this_property": ["r²SCAN single point with electric field gradients (8 atoms, 2,048 k-points): 13 s on 16 vCPUs (AMD EPYC).", "r²SCAN single point with electric field gradients (8 atoms, 972 k-points): 28 s on 4 vCPUs (AMD EPYC).", "Together these used 5.3 vCPU-minutes."]}}